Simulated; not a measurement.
{"formula": "NaCeP2O7", "space_group": "Pnma", "property": "band gap", "method": {"name": "HSE06, without phonons or spin–orbit coupling", "program": "dft", "known_error": "We have no test on such magnets, and in our tests on 44 magnetic insulators of 3d metals HSE06 missed the measured gap by 0.7 eV on average."}, "notes": ["The remaining notes are on the crystal's structure and ground state.", "r²SCAN+U can choose the wrong magnetic order, or give one to a crystal that really has none."], "caution": "The crystal's structure or ground state is in some doubt; see the notes after the results.", "structure": {"cell": {"a": 8.594, "b": 5.3, "c": 12.707}, "sites": [["Na", "4c", 0.1183, 0.25, 0.0781], ["Ce", "4c", 0.1845, 0.25, 0.7635], ["P", "4c", 0.0142, 0.25, 0.3184], ["P", "4c", 0.2649, 0.25, 0.4671], ["O", "4c", 0.0824, 0.25, 0.4357], ["O", "4c", 0.2655, 0.25, 0.5859], ["O", "4c", 0.3394, 0.25, 0.1767], ["O", "8d", 0.0704, 0.0077, 0.2652], ["O", "8d", 0.1608, 0.5136, 0.9217]], "relaxed_in": "r²SCAN+U (U = 1 eV on Ce)", "starting_structure": "a calculated one from the Materials Project"}, "values": {"band_gap_eV": 4.72, "gap_type": "direct", "valence_top_at": "Γ", "conduction_bottom_at": "Γ", "least_direct_gap_eV": 4.72, "sizes_of_the_largest_moments_within_atomic_spheres_μB": {"Ce": 0.94}}, "ground_state": {"method": "r²SCAN+U", "program": "dft", "energy_above_hull_meV_per_atom": 1, "band_gap_eV": 1.94, "magnetic_order": "ferromagnetic", "kind_of_order_is_decided_in_this_method": false}, "notes_on_the_results": {"notes": ["Both edges belong to the majority spin.", "The remaining notes are on the crystal's structure and ground state.", "The magnetic order is undecided, since the lowest states are too close to rank with confidence.", "The gap depends on the order: in r²SCAN+U and on the same k-points, another state, with opposed spins and no net moment, has a gap that is 0.07 eV wider."]}, "run_times": {"this_property": ["HSE06 single point with band energies (44 atoms, 18 k-points, bands at 7 k-points, spin-polarised): 12 min on 32 vCPUs (AMD EPYC)."]}}